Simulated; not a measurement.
{"material": "Ce(111) on SnO₂(110) (rutile structure)", "family": "metal films on ceramics with which they would react", "design": {"metal": "Ce(111)", "substrate": "SnO2(110)"}, "method": "The DFT code. r²SCAN+rVV10 with PAW at 450 eV, with spin where the film is Fe, Co, Ni or Cr. A film of four planes (six for Ga, Sb and Bi) is strained to share a cell with the ceramic's slab, usually of up to 140 atoms. PET-MAD picks the best of 16 placings, and DFT relaxes the ceramic's upper half and the film's two nearest planes, with the rest of the film rigid. Barriers use the bulk's HSE06 band edges. Each material's crystal, surface energy and band edges were calculated once beforehand, and aren't among a design's timed runs.", "check_against_measurements": {"summary": "This method failed its check. On 45 pairs that would react, changes in the work of adhesion were 1.3 J/m² from those of liquid drops, mostly read at second hand, where 0.45 was allowed and predicting none gives 0.94. Under half of the large changes had the right sign. The drops' works were divided by 0.78, for temperature. A real drop lies on the products of its reaction, while this film lies on the unreacted crystal. The angle was not scored, and the height and any barrier are unchecked.", "properties": {}}, "no_result": "A structure did not settle.", "run_times": ["search of a film's placings with PET-MAD (138 atoms): 344 s on 16 vCPUs (AMD EPYC).", "r²SCAN+rVV10 relaxation of a slab, 8 runs (48 to 138 atoms): 4,807 to 6,675 s each on 16 vCPUs (AMD EPYC, Intel Xeon).", "r²SCAN+rVV10 relaxation of a slab (90 atoms): 146 s on 16 vCPUs (Intel Xeon)."]}